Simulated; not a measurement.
{"formula": "Bi", "space_group": "R-3m", "property": "the elastic constants, and the bulk, shear and Young's moduli", "method": {"name": "small strains, starting from the crystal as relaxed in revPBE", "program": "our DFT code", "run_in": "revPBE", "as_run": ["Our DFT code strained the relaxed crystal, in revPBE."], "by_quantity": ["bulk modulus: revPBE, Hill's mean"], "in_general": "The cell is strained slightly along each independent direction, its atoms are relaxed, and the elastic constants are read from the stresses, in the ground state's own method and magnetic order. The moduli are Hill's means for a dense polycrystal at 0 K. They say how a perfect crystal gives at first, and nothing of when it yields or breaks. Our DFT code, VASP or ABINIT gives the forces and stresses, and our own scripts fit the constants to them. Outside our DFT code they also relax the atoms, and they correct VASP's stress for its cutoff."}, "notes": ["Our DFT code strained the relaxed crystal, in revPBE."], "caution": "Some of these results are doubtful; see the notes after them.", "values": {"bulk_modulus_in_GPa": 23, "shear_modulus_in_GPa": 10, "Young's_modulus_in_GPa": 26}, "structure": {"cell": {"a": 4.595, "c": 12.598}, "sites": [["Bi", "6c", 0, 0, 0.2314]], "relaxed_in": "revPBE", "starting_structure": "a measured one from the Crystallography Open Database"}, "notes_on_the_results": {"notes": ["Elastic constants in GPa (atoms relaxed under strains of about 2%, x along a and y in the plane of a and b): C₁₁ = 59.6, C₁₂ = 20.6, C₁₃ = 15.5, C₃₃ = 19.3, C₄₄ = 6.7, C₁₄ = −4.6.", "A polycrystal, by Hill's mean: bulk modulus 22.8 GPa, shear modulus 10.1 GPa, Young's modulus 26.5 GPa, Poisson's ratio 0.31. The crystal is so anisotropic that the mean is only a rough guide, since Reuss's and Voigt's bounds put the bulk modulus between 18.8 and 26.9 GPa and the shear modulus between 7.9 and 12.4 GPa."]}, "run_times": {"this_calculation": ["Our DFT code, revPBE relaxation in a fixed cell for the elastic constants, 4 runs (2 atoms, 18×18×18 k-mesh, 4 steps): 21 to 46 s each on 16 vCPUs, summing to 2.1 min."]}}